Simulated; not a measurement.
{"formula": "Ba8IrPt2", "space_group": "C2/m", "property": "Mössbauer parameters", "of": {"nucleus": "193Ir"}, "method": {"name": "r²SCAN", "program": "dft", "known_error": "These runs use's own PAW data, which differ from the ground state's."}, "notes": ["Spin–orbit coupling is left out, which can move the gradients at and beside Ir and Pt. In our tests it moved some heavy elements' by next to nothing, and Bi's in Bi₂Se₃ by over half."], "structure": {"cell": {"a": 15.304, "b": 9.24, "c": 7.697, "beta": 107.75}, "sites": [["Ba", "4i", 0.1252, 0, 0.7629], ["Ba", "4i", 0.3762, 0, 0.2634], ["Ba", "8j", 0.1283, 0.2267, 0.2584], ["Ir", "2a", 0, 0, 0], ["Pt", "4i", 0.263, 0, 0.518]], "relaxed_in": "r²SCAN", "starting_structure": "a calculated one from the Alexandria database"}, "values": {"sites": {"Ir": {"isomer_shift_mm_per_s": 3.03, "quadrupole_splitting_mm_per_s": -0.75, "Vzz_1e21_V_per_m2": -4.55, "asymmetry": 0.65, "Vzz_axis": "along b"}}}, "ground_state": {"method": "r²SCAN", "program": "dft", "energy_above_hull_meV_per_atom": 54, "magnetic_order": "none", "kind_of_order_is_decided_in_this_method": false}, "notes_on_the_results": {"notes": ["The parameters are for atoms at rest. Velocities are for the γ ray of 73 keV. The splitting has the sign of eQVzz, for the ground level's tabulated quadrupole moment Q of +751 mb (Stone, IAEA, INDC(NDS)-0833, 2021).", "By Löwdin's projections in the DFT code, Ir's d orbitals hold 8.34 electrons, and dxy + dx²−y² − (dxz + dyz)/2 − dz² is −0.02, with z along the axis of Vzz. These counts move charge from anions to cations, so they compare only between sites with like neighbours, and to about 0.03 electron. A positive imbalance makes Vzz more positive, but uneven p orbitals, which aren't counted, often outweigh it.", "The isomer shift is against Ir metal, from the density at the nucleus by a straight line that is fitted to the measured shifts of 7 sites. So few sites make the known error itself unsure, and five of them are complex ions, which we calculated in salts of our own choice."]}, "run_times": {"this_property": ["r²SCAN single point with electric field gradients (11 atoms, 432 k-points): 7.6 min on 4 vCPUs (Intel Xeon).", "r²SCAN single point with electric field gradients on a coarser k-mesh as a check (11 atoms, 168 k-points): 47 s on 4 vCPUs (Intel Xeon).", "r²SCAN single point (11 atoms, 168 k-points): 20 s on 16 vCPUs (AMD EPYC).", "Together these used 39 vCPU-minutes."]}}